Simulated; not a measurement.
{"material": "amorphous SiO₂/largely crystalline HfO₂ with an oxide layer of 75% Pr and 25% Gd", "family": "dipole layers between amorphous silica and largely crystalline hafnia", "design": {"dopant": "Pr", "codopant": "Gd", "share": 25}, "added_cations_1e14_per_cm2": {"Gd": 1.81, "Pr": 5.44}, "method": "Learned potentials made this structure. NEP89 quenched the two films, and PET-MAD relaxed them, and then, with every mass set to 25 u, melted the middle of the stack at 5000 K, held it at 3200 K for 4.5 ps, cooled it to 1400 K in 9 ps and then to 100 K, and relaxed it. r²SCAN in VASP at 420 eV (PAW, Γ point, dipole correction) then relaxed it for up to 12 steps, towards 0.12 eV/Å. Atoms tagged 0 stayed where the potentials put them, and those tagged 2 moved as one body. A threshold shift is the vacuum step of a blank, which is the same stack with a layer of HfO₂, less this stack's. The learned potential is poor for open 4f shells, so it melted Y in place of Gd, and only the DFT relaxation tells the two apart. There Gd is trivalent, with its 4f electrons held in the core, so their levels are left out of the gap. The learned potential is poor for open 4f shells, so it melted La in place of Pr, and only the DFT relaxation tells the two apart. There Pr is trivalent, with its 4f electrons held in the core, so their levels are left out of the gap. Our DFT code has no PAW file of Eu, Gd or Yb with 4f in the core, so VASP calculated these cells. The undoped ones are our DFT code's.", "check_against_measurements": "This method missed its check: for six elements, differences between mean shifts were 0.32 V off, where 0.25 was allowed and predicting no change gives 0.44. That supports a large change's direction, and not its size. The other quantities are unchecked. Measured with Gd alone, in other stacks: about −0.35 V from a cap of unknown dose, though +0.11 V without the gate's silicon overlayer (Caraveo-Frescas et al., Applied Physics Letters, 2012). No measured shift was compared for Pr.", "limits": "There is no silicon channel, gate metal or fixed charge, and the layer was put at the interface by hand. The potentials have no explicit long-range electrostatics. PET-MAD's energies favour large dipoles more than r²SCAN's do, so it probably exaggerates differences between layers. The slab's free faces can set its gap. The melt's height is fixed by an assumed volume for each oxide, which the added thickness mostly repeats.", "note": "This is one small glass. Its step scatters from glass to glass by 0.6 to 1.2 V, depending on the layer, so only the mean of many is a prediction. A state's shares are of its weight inside VASP's PAW spheres, and another division would give other shares.", "caution": "Some of these results are doubtful; see the notes after them.", "zero_of_the_shifts": "The blank only adds HfO₂ to HfO₂, which should shift nothing, yet its vacuum step lies 0.26 ± 0.05 V from that of the stack with no layer, for an unknown cause. So the zero of these shifts is unsure by about that much, and those from the blank were mostly more negative than the measured ones.", "threshold_shift_of_all_cells_V": {"mean": -0.551, "standard_error": 0.065, "cells": 128, "mean_from_the_stack_with_no_layer": -0.287}, "r2SCAN": {"vacuum_step_hafnia_less_silica_eV": -0.352, "slab_gap_eV": 4.086, "highest_filled_state_shares": {"O": 0.95, "Si": 0.0, "Hf": 0.05, "Pr": 0.0, "Gd": 0.0}, "lowest_empty_state_shares": {"O": 0.22, "Si": 0.05, "Hf": 0.03, "Pr": 0.6, "Gd": 0.09}, "threshold_shift_V": -0.702, "largest_force_left_eV_per_angstrom": 0.167, "dopants": {"Gd": {"effective_coordination_number": 4.76, "oxygen_bond_angstrom": 2.281, "share_of_its_oxygens_on_Si": 0.64, "share_of_its_oxygens_on_Hf": 0.27}, "Pr": {"effective_coordination_number": 5.15, "oxygen_bond_angstrom": 2.411, "share_of_its_oxygens_on_Si": 0.56, "share_of_its_oxygens_on_Hf": 0.44}}, "Si_O_Si_bridges": 41, "oxygens_on_one_Si": 14, "O_O_bonds": 0}, "structure_from_the_learned_potentials": {"cell_angstrom": [10.5, 10.5, 29.0], "elements": "O Si O O O Si Si Si Si O O Si O O Si O O Si O O O Si O O O O O Si Si Si O O O O O Si O Si O Si O O O Si Si O O O Si Si O O Si O Si O O O O O O Si O O Si O O O O O O Si Hf O O Hf O Hf O Hf O O Hf O Hf O O O O O Hf Hf Hf O O Hf O O O Hf O Hf O Hf O O O O Hf Hf Hf Hf O Hf O O O Hf O O O O O Hf O Hf O O O O Hf O O O O Hf O O O O O Hf O O Pr O O O O O Gd Gd O O Pr Pr O Pr Pr O O O Pr O", "tags": "00010110100001111010110111100011010001011100000110011110100001100101011122221121112222111111222122112222111122111222211221212211111221112122221111111111111111111111", "positions_angstrom": [[9.705, 2.914, 5.179], [5.353, 4.503, 6.59], [2.316, 9.972, 5.704], [6.06, 3.672, 10.539], [0.91, 6.389, 7.52], [8.761, 5.988, 11.952], [6.676, 9.836, 10.986], [0.956, 6.766, 5.921], [4.442, 4.61, 15.69], [6.154, 0.969, 7.786], [7.594, 1.298, 5.618], [10.492, 2.656, 8.33], [0.578, 3.699, 7.234], [7.407, 8.619, 10.178], [4.748, 2.62, 10.904], [1.501, 7.364, 9.851], [2.385, 9.9, 10.014], [9.18, 1.547, 5.956], [5.434, 10.113, 9.967], [6.654, 5.392, 6.211], [1.059, 4.25, 11.74], [5.844, 9.446, 14.124], [1.204, 1.643, 8.708], [1.348, 8.478, 12.246], [7.344, 6.222, 12.633], [5.334, 1.882, 12.18], [8.916, 4.334, 11.818], [7.882, 5.614, 7.216], [3.874, 9.891, 6.241], [2.011, 6.292, 8.706], [10.022, 8.78, 14.125], [6.333, 6.242, 9.858], [5.508, 2.968, 6.073], [3.249, 5.952, 11.694], [10.183, 0.298, 5.606], [0.75, 9.684, 6.17], [4.953, 0.424, 5.538], [7.676, 7.193, 9.53], [9.308, 1.839, 7.554], [2.486, 4.702, 11.076], [0.072, 9.772, 10.204], [3.416, 3.402, 11.308], [0.666, 5.363, 5.098], [6.073, 1.426, 6.22], [3.725, 6.947, 6.403], [9.153, 5.271, 6.372], [5.13, 4.514, 8.211], [2.195, 4.89, 9.466], [10.231, 3.41, 11.356], [10.303, 4.247, 5.913], [4.221, 5.457, 5.946], [10.032, 3.29, 9.735], [1.117, 0.046, 9.132], [10.041, 6.526, 12.79], [6.297, 4.702, 9.3], [3.804, 10.355, 7.805], [9.929, 2.066, 12.158], [2.442, 7.147, 5.467], [4.506, 8.368, 6.166], [0.769, 9.697, 7.803], [0.193, 8.203, 5.704], [0.504, 7.688, 13.442], [7.664, 0.525, 11.313], [7.91, 7.113, 7.867], [4.909, 0.551, 8.755], [5.764, 0.418, 14.79], [7.689, 4.542, 8.438], [4.379, 1.879, 9.512], [3.37, 6.848, 7.999], [6.087, 9.264, 12.446], [8.885, 6.537, 10.4], [1.328, 8.759, 10.651], [0.882, 6.652, 23.464], [0.873, 2.65, 21.896], [0.881, 5.175, 22.08], [4.38, 1.398, 23.476], [7.612, 1.079, 18.035], [2.61, 10.321, 18.377], [2.631, 5.501, 23.896], [0.844, 2.39, 19.69], [7.815, 3.732, 18.178], [0.982, 6.226, 18.189], [6.129, 4.061, 22.37], [6.132, 0.249, 23.902], [0.878, 1.394, 23.476], [7.878, 10.428, 22.082], [6.123, 1.235, 20.093], [0.912, 3.707, 18.066], [9.556, 1.273, 19.823], [2.959, 4.894, 16.429], [6.111, 5.078, 18.54], [4.376, 2.346, 19.795], [7.88, 6.65, 23.467], [4.376, 7.898, 21.888], [0.88, 10.43, 22.074], [9.595, 5.09, 18.383], [2.628, 2.691, 23.85], [7.875, 2.651, 21.89], [9.615, 9.05, 20.153], [9.692, 10.29, 18.362], [6.132, 7.941, 23.844], [7.879, 1.399, 23.474], [4.381, 10.426, 22.087], [2.63, 4.059, 22.374], [9.641, 3.787, 20.123], [7.805, 8.983, 18.203], [0.883, 0.985, 18.138], [4.467, 3.052, 15.2], [6.129, 9.313, 22.372], [9.629, 9.315, 22.36], [6.093, 10.287, 18.654], [2.672, 5.057, 18.628], [2.726, 10.06, 16.299], [4.38, 6.646, 23.471], [2.623, 7.944, 23.841], [9.622, 2.695, 23.852], [7.875, 7.901, 21.881], [0.888, 7.643, 19.748], [4.319, 6.332, 18.152], [9.631, 5.506, 23.894], [4.379, 5.174, 22.081], [4.437, 8.969, 18.181], [9.63, 7.946, 23.831], [4.364, 7.667, 19.768], [4.376, 2.647, 21.891], [2.628, 9.312, 22.366], [4.387, 3.788, 18.441], [9.628, 6.527, 19.894], [2.528, 3.779, 20.227], [6.117, 9.048, 20.247], [7.897, 7.649, 19.755], [9.631, 0.251, 23.892], [6.13, 5.499, 23.895], [1.244, 2.164, 14.918], [4.458, 5.844, 14.634], [7.854, 2.416, 19.751], [2.625, 0.249, 23.895], [0.874, 8.957, 18.206], [7.879, 5.178, 22.079], [0.882, 7.9, 21.878], [6.127, 2.692, 23.845], [9.628, 4.063, 22.375], [6.123, 6.547, 19.977], [2.652, 9.067, 20.134], [10.013, 0.703, 14.347], [1.462, 7.036, 14.574], [9.406, 10.135, 16.363], [6.874, 8.458, 14.867], [4.494, 1.014, 18.108], [6.195, 3.806, 20.222], [7.541, 2.376, 12.291], [0.958, 4.154, 15.807], [2.654, 6.519, 20.071], [2.634, 1.281, 19.886], [5.118, 6.789, 12.646], [3.406, 1.044, 14.746], [8.126, 2.134, 14.386], [6.786, 2.39, 16.14], [3.222, 7.712, 15.971], [7.856, 6.315, 18.102], [4.333, 8.785, 14.192], [5.876, 4.697, 16.486], [8.7, 7.87, 15.987], [9.687, 5.181, 16.349]]}, "structure_after_r2SCAN": {"cell_angstrom": [10.5, 10.5, 29.0], "elements": "O Si O O O Si Si Si Si O O Si O O Si O O Si O O O Si O O O O O Si Si Si O O O O O Si O Si O Si O O O Si Si O O O Si Si O O Si O Si O O O O O O Si O O Si O O O O O O Si Hf O O Hf O Hf O Hf O O Hf O Hf O O O O O Hf Hf Hf O O Hf O O O Hf O Hf O Hf O O O O Hf Hf Hf Hf O Hf O O O Hf O O O O O Hf O Hf O O O O Hf O O O O Hf O O O O O Hf O O Pr O O O O O Gd Gd O O Pr Pr O Pr Pr O O O Pr O", "tags": "00010110100001111010110111100011010001011100000110011110100001100101011122221121112222111111222122112222111122111222211221212211111221112122221111111111111111111111", "positions_angstrom": [[9.705, 2.914, 5.179], [5.353, 4.503, 6.59], [2.316, 9.972, 5.704], [6.037, 3.705, 10.532], [0.91, 6.389, 7.52], [8.819, 6.044, 11.892], [6.81, 9.976, 10.781], [0.956, 6.766, 5.921], [4.512, 4.904, 15.176], [6.154, 0.969, 7.786], [7.594, 1.298, 5.618], [10.492, 2.656, 8.33], [0.578, 3.699, 7.234], [7.482, 8.67, 10.077], [4.751, 2.626, 10.87], [1.506, 7.371, 9.823], [2.415, 9.923, 9.972], [9.18, 1.547, 5.956], [5.421, 10.061, 9.923], [6.654, 5.392, 6.211], [1.129, 4.367, 11.726], [5.85, 9.686, 13.895], [1.204, 1.643, 8.708], [1.511, 8.484, 12.178], [7.41, 6.342, 12.547], [5.332, 1.821, 12.106], [9.001, 4.392, 11.791], [7.882, 5.614, 7.216], [3.874, 9.891, 6.241], [2.011, 6.292, 8.706], [10.108, 8.906, 13.895], [6.361, 6.28, 9.853], [5.508, 2.968, 6.073], [3.435, 5.972, 11.493], [10.183, 0.298, 5.606], [0.75, 9.684, 6.17], [4.953, 0.424, 5.538], [7.723, 7.221, 9.502], [9.308, 1.839, 7.554], [2.573, 4.736, 11.022], [0.101, 9.772, 10.208], [3.401, 3.367, 11.303], [0.666, 5.363, 5.098], [6.073, 1.426, 6.22], [3.725, 6.947, 6.403], [9.153, 5.271, 6.372], [5.13, 4.514, 8.211], [2.209, 4.869, 9.419], [10.325, 3.492, 11.302], [10.303, 4.247, 5.913], [4.221, 5.457, 5.946], [10.082, 3.399, 9.688], [1.12, 0.054, 9.124], [10.121, 6.58, 12.684], [6.295, 4.731, 9.298], [3.804, 10.355, 7.805], [10.05, 2.091, 11.996], [2.442, 7.147, 5.467], [4.506, 8.368, 6.166], [0.769, 9.697, 7.803], [0.193, 8.203, 5.704], [0.57, 7.761, 13.323], [7.705, 0.774, 10.757], [7.91, 7.113, 7.867], [4.909, 0.551, 8.755], [5.81, 0.612, 14.647], [7.689, 4.542, 8.438], [4.381, 1.888, 9.482], [3.37, 6.848, 7.999], [6.448, 9.53, 12.325], [8.94, 6.551, 10.328], [1.38, 8.77, 10.61], [0.862, 6.928, 22.846], [0.854, 2.926, 21.278], [0.862, 5.451, 21.462], [4.36, 1.674, 22.858], [7.634, 1.322, 17.527], [2.545, 10.618, 17.761], [2.612, 5.778, 23.278], [0.822, 2.696, 19.075], [7.826, 3.99, 17.611], [1.014, 6.525, 17.6], [6.11, 4.337, 21.752], [6.112, 0.526, 23.284], [0.859, 1.671, 22.858], [7.858, 10.705, 21.464], [6.094, 1.513, 19.499], [0.879, 4.033, 17.474], [9.556, 1.572, 19.295], [3.027, 5.109, 15.903], [6.118, 5.365, 17.996], [4.358, 2.617, 19.189], [7.861, 6.927, 22.848], [4.357, 8.175, 21.27], [0.86, 10.706, 21.456], [9.621, 5.363, 17.812], [2.609, 2.968, 23.232], [7.856, 2.928, 21.272], [9.579, 9.317, 19.582], [9.656, 10.565, 17.88], [6.113, 8.217, 23.226], [7.86, 1.676, 22.856], [4.361, 10.702, 21.469], [2.61, 4.336, 21.756], [9.629, 4.075, 19.537], [7.743, 9.226, 17.672], [0.806, 1.284, 17.533], [4.615, 3.387, 14.594], [6.11, 9.589, 21.754], [9.609, 9.592, 21.742], [6.061, 10.569, 18.064], [2.665, 5.33, 18.041], [2.647, 10.361, 15.704], [4.361, 6.922, 22.853], [2.604, 8.22, 23.223], [9.603, 2.972, 23.234], [7.856, 8.177, 21.263], [0.907, 7.911, 19.156], [4.318, 6.643, 17.55], [9.611, 5.782, 23.276], [4.36, 5.451, 21.463], [4.375, 9.269, 17.571], [9.611, 8.223, 23.213], [4.341, 7.964, 19.174], [4.357, 2.924, 21.273], [2.609, 9.588, 21.748], [4.4, 4.095, 17.894], [9.636, 6.822, 19.269], [2.501, 4.053, 19.62], [6.056, 9.335, 19.644], [7.868, 7.907, 19.19], [9.612, 0.528, 23.274], [6.111, 5.776, 23.276], [1.414, 2.54, 14.453], [4.512, 6.209, 14.211], [7.847, 2.684, 19.184], [2.606, 0.526, 23.277], [0.874, 9.265, 17.676], [7.86, 5.455, 21.461], [0.863, 8.177, 21.259], [6.107, 2.968, 23.227], [9.608, 4.339, 21.757], [6.089, 6.835, 19.404], [2.648, 9.35, 19.541], [10.258, 0.904, 14.222], [1.513, 7.024, 14.406], [9.336, 10.301, 15.954], [6.59, 8.516, 14.706], [4.512, 1.331, 17.494], [6.207, 4.08, 19.633], [7.636, 2.421, 12.101], [0.995, 4.698, 15.087], [2.664, 6.794, 19.477], [2.606, 1.578, 19.227], [5.243, 7.118, 12.314], [3.493, 1.419, 14.189], [8.276, 2.211, 14.145], [6.776, 2.657, 15.74], [3.392, 8.014, 15.548], [7.839, 6.571, 17.57], [4.317, 9.136, 13.637], [5.94, 4.981, 15.971], [8.579, 8.036, 15.622], [9.642, 5.589, 15.8]]}, "notes_on_the_results": {"known_limit": "Where our DFT code holds a lanthanide's 4f shell in the core, it uses pslibrary's PAW files with an added f projector. That projector was set by agreement with VASP, so a repeat in VASP isn't wholly independent. "}, "run_times": ["melt and quench of 2 cells with the learned potential PET-MAD, 64 runs (164 atoms): 1,934 to 5,823 s each on 4 vCPUs (AMD EPYC, Intel Xeon).", "r²SCAN relaxation in VASP, 128 runs (164 atoms): 898 to 4,539 s each on 16 vCPUs (AMD EPYC, Intel Xeon).", "HSE06 single point in VASP, 4 runs (164 atoms): 1,324 to 2,390 s each on 16 vCPUs (AMD EPYC, Intel Xeon)."]}